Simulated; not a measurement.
{"formula": "C16H11AgF2N3O2P", "space_group": "P-1", "property": "orbital make-up of the electronic states", "method": {"name": "r²SCAN+rVV10, with Löwdin's projections of the states", "program": "our DFT code", "known_error": "In our tests on 61 crystals, our DFT code and VASP agreed within 0.05 eV on a centre and 1 point on a share nine times in ten, but another choice of orbitals often changes a share by 10 to 60% of itself, and typically moves a centre by 0.1 eV, or by 0.3 for an early metal's d and 0.7 for a metal's p."}, "notes": ["Our DFT code projects the states on free atoms' orbitals, made orthogonal by Löwdin's method, and our own script averages over energy, so counts and shares are approximate.", "A shell's centre is the mean energy of the middle 80% of its filled states, over all its element's atoms, and its marks are the means around their 10% and 90% points. Its count includes its share of the bonds, so a formally empty shell has one too.", "What a shell has below the lowest energy that is counted, as in the 2s bands of N, O and F, is left out, so its count can be short.", "Energies are from the valence-band top, and states are counted down to −12 eV. A shell may have gaps between its marks, so its centre is a mean and needn't be a level. Weight in a distant band can pull a mark far out, and the centre too.", "The shares of the highest filled and the lowest empty state are means over any states that are degenerate with them. Those within 0.3 eV can differ, since a flatter band nearby can outweigh that state.", "The rest of the states lies in shells that aren't named, such as most elements' outer s, or in no orbital, as between the atoms. Most metals' empty p shells aren't projected on, so their neighbours' counts and shares take in part of that weight.", "The remaining notes are on the crystal's structure and ground state.", "r²SCAN+rVV10 puts Cu's and Ag's filled d levels too high, so such a compound's gap is typically 0.6 to 1.1 eV too narrow, and can close."], "caution": "The crystal's structure or ground state is in some doubt; see the notes after the results.", "values": {"filled_shells": {"Ag 4d": {"electrons_per_atom": 9.8, "centre_eV": -2.04, "lower_mark_eV": -3.7, "upper_mark_eV": -0.8}, "C 2p": {"electrons_per_atom": 2.7, "centre_eV": -5.38, "lower_mark_eV": -9.5, "upper_mark_eV": -1.8}, "P 3p": {"electrons_per_atom": 1.1, "centre_eV": -6.12, "lower_mark_eV": -9.2, "upper_mark_eV": -2.7}, "O 2p": {"electrons_per_atom": 5.0, "centre_eV": -3.23, "lower_mark_eV": -6.2, "upper_mark_eV": -1.6}, "N 2p": {"electrons_per_atom": 3.6, "centre_eV": -4.65, "lower_mark_eV": -9.4, "upper_mark_eV": -2.3}, "H 1s": {"electrons_per_atom": 0.7, "centre_eV": -6.44, "lower_mark_eV": -10.0, "upper_mark_eV": -3.8}, "F 2p": {"electrons_per_atom": 5.5, "centre_eV": -6.58, "lower_mark_eV": -9.5, "upper_mark_eV": -4.5}}, "shares_within_0.3_eV_of_the_valence_band_top_percent": {"Ag 4d": 52, "N 2p": 17, "C 2p": 7, "O 2p": 6, "H 1s": 1, "the rest": 16}, "shares_within_0.3_eV_of_the_conduction_band_bottom_percent": {"C 2p": 78, "N 2p": 18, "Ag 4d": 1, "the rest": 3}, "shares_of_the_highest_filled_state_percent": {"Ag 4d": 53, "N 2p": 17, "O 2p": 7, "C 2p": 5, "H 1s": 1, "F 2p": 1, "the rest": 15}, "shares_of_the_lowest_empty_state_percent": {"C 2p": 76, "N 2p": 20, "the rest": 3}}, "structure": {"cell": {"a": 6.984, "b": 8.06, "c": 15.071, "alpha": 101.1, "beta": 88.68, "gamma": 107.06}, "sites": [["Ag", "2i", 0.1359, 0.4323, 0.0512], ["C", "2i", 0.0062, 0.5873, 0.2383], ["C", "2i", 0.0459, 0.7142, 0.7824], ["C", "2i", 0.0737, 0.407, 0.6768], ["C", "2i", 0.1265, 0.7209, 0.6981], ["C", "2i", 0.1427, 0.5641, 0.6433], ["C", "2i", 0.2236, 0.5654, 0.557], ["C", "2i", 0.2587, 0.0431, 0.4921], ["C", "2i", 0.2926, 0.5705, 0.4822], ["C", "2i", 0.279, 0.056, 0.3979], ["C", "2i", 0.3087, 0.2671, 0.8756], ["C", "2i", 0.366, 0.5761, 0.3994], ["C", "2i", 0.4009, 0.572, 0.9014], ["C", "2i", 0.3982, 0.2579, 0.7928], ["C", "2i", 0.4309, 0.5836, 0.3241], ["C", "2i", 0.494, 0.5759, 0.8197], ["C", "2i", 0.4891, 0.4154, 0.7622], ["P", "2i", 0.2551, 0.9471, 0.1023], ["O", "2i", 0.1845, 0.765, 0.0486], ["O", "2i", 0.1997, 0.9962, 0.1966], ["N", "2i", 0.0192, 0.4365, 0.1856], ["N", "2i", 0.2411, 0.0326, 0.5673], ["N", "2i", 0.3063, 0.4205, 0.9287], ["H", "2i", 0.0285, 0.8326, 0.8255], ["H", "2i", 0.0618, 0.7072, 0.2112], ["H", "2i", 0.0846, 0.2831, 0.6372], ["H", "2i", 0.1736, 0.8442, 0.6739], ["H", "2i", 0.1334, 0.039, 0.3668], ["H", "2i", 0.2349, 0.1481, 0.9008], ["H", "2i", 0.379, 0.1853, 0.3915], ["H", "2i", 0.3409, -0.0463, 0.3617], ["H", "2i", 0.3956, 0.6924, 0.9465], ["H", "2i", 0.3932, 0.1311, 0.7513], ["H", "2i", 0.4334, 0.2994, 0.2007], ["F", "2i", 0.2051, 0.0755, 0.0454], ["F", "2i", 0.4902, 1.0159, 0.0972]], "relaxed_in": "r²SCAN+rVV10", "starting_structure": "a measured one from the Crystallography Open Database"}, "ground_state": {"method": "r²SCAN+rVV10", "program": "our DFT code", "energy_above_hull_meV_per_atom": 346, "magnetic_order": "none"}, "notes_on_the_results": {"notes": ["The remaining notes are on the crystal's structure and ground state.", "Its volume ends 6% smaller and its cell's a ends 7% shorter than in the measured structure from which it began. The calculation leaves out thermal and zero-point expansion."]}, "run_times": {"this_property": ["Our DFT code, r²SCAN+rVV10 single point with density of states (72 atoms, 48 k-points, 288-point k-mesh for the density of states): 4.5 min on 16 vCPUs (AMD EPYC)."]}}